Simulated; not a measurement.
{"what": "The passage of one Pd atom through monolayer h-BN with a single B vacancy, at 6% biaxial tension.", "series": ["Metals through monolayer h-BN with a single B vacancy, at 6% biaxial tension (the metal changes)", "Pd through monolayer h-BN with a single B vacancy, under biaxial tension (the strain changes)"], "method": "Plane-wave PAW DFT in our DFT code, with a smooth cutoff about 510 eV, Gaussian smearing of 0.01 eV, a dipole correction and a search for lower electronic states at each minimum and top. Structures, and every value that names no other method, are from r²SCAN+rVV10 on Γ alone, at its own lattice constant. The values of HSE06+rVV10, rev-vdW-DF2, RPBE are single points at those structures, and not their own minima or saddles. HSE06's rVV10 has our DFT code's own fitted damping. RPBE has no dispersion. The periodic cell is neutral, with one guest, and the sheet free-standing, with no substrate, metal film or field. Energies are static, with no zero-point or thermal terms, and with collinear spin and no spin–orbit coupling.", "search": "The learned potential PET-MAD-S 1.6 proposed the structures: it dropped the atom on up to ten spots of each face (or of one, where they're alike) and put it at 16 random places in the sheet, all within 2.3 Å of the defect's middle, and relaxed 6 ways through, of which 1 had its minima relaxed in DFT. The minima and tops given here were then relaxed in r²SCAN+rVV10, with every atom free and the cell fixed, the tops by a climbing elastic band. The atom was also dropped into the widest channel in r²SCAN+rVV10 itself. The path is the lowest over all those hops, which may be joined through copies by symmetry. Hops that looked far lower than the highest weren't climbed. No path was tried on which the atom stays behind in place of one of the sheet's, so a lower route may exist.", "lab_check": "The barriers are unchecked, as we found no measured one for a metal's passage through a known opening. Against related measurements, mostly on supported sheets or bulk crystals, r²SCAN+rVV10 missed two of our marks. Taking a top under the free atom's energy plus 0.3 eV as passable, it gave 4 of 5 reported outcomes (3 of them inferred with DFT's help), but not the only one that was blocked, Au at bilayer silica. For K on graphene it gave a binding 46% (0.46 eV) stronger, and a height just over 7% lower, than those on graphite, against marks of 25% and 7%. It met our marks on 6 bond lengths in graphene's holes (1.2% off on average; 4 are EXAFS fits of N-doped carbon powders) and on adatoms' sites and magnetism (5 of 6 right, but not Co's site).", "known_errors": "The search can miss a lower path or minimum. A second one, with other random starts and twice the effort, moved 5 of 58 random cases' barriers by over 0.1 eV: one down by 0.4 eV (53%), and four up by 8 to 14%. Another learned potential led DFT to a barrier over 0.1 eV lower in 2 of 27 (by 4 to 5%), and to such a deeper minimum in 1 of 28 (by 7% of its binding). Cells about twice as large moved 10 barriers by 0.05 eV on average (1.5% of their mean, but 45% of the smallest), and their binding energies by up to 7%, though the cases that depend most on the k-mesh weren't among them. In 4 cases VASP, on the same structures, differed by up to 0.02 eV in the barrier (at most 8%) and up to 0.13 eV in the binding energy (29% of that one).", "definitions": "A minimum counts if the guest has pulled none of the sheet's atoms from its place and lies within 3.1 Å of the defect's axis, or else only where no other was found. A landing is the lowest such one that an atom dropped from that side relaxed into, which can lie within the sheet, or at which the proposed paths stopped at over 0.5 Å from the middle on that side, if the way from there has the same top. A barrier is the path's top over that landing, so it leaves out the energy to get away again afterwards. The binding energy is the free atom's and the empty sheet's, less that of the deepest minimum that counts, which needn't lie on the path. A height is over the sheet's middle plane, as that lies about the atom. The solid metal is fcc Pd.", "empty_sheet": {"cell": "N36B35", "unstrained_lattice_constant_A": 2.499, "faces_are_alike": true, "widest_straight_channel_radius_to_the_nuclei_A": 1.88, "buckling_A": 0.0, "cell_moment_muB": {"r²SCAN+rVV10": 1.0, "HSE06+rVV10": 1.0, "rev-vdW-DF2": 1.0, "RPBE": 1.0}, "highest_filled_and_lowest_empty_level_from_the_upper_vacuum_eV": {"r²SCAN+rVV10": [-6.23, -4.73], "HSE06+rVV10": [-6.78, -4.36]}, "about": "This is the lowest form that was found from starts near the plain cut. One whose atoms have hopped to other sites could be lower.", "largest_move_as_the_opening_relaxed_A": 0.36}, "free_atom_moment_muB": {"r²SCAN+rVV10": 0.0, "HSE06+rVV10": 0.0, "rev-vdW-DF2": 0.0, "RPBE": 0.0}, "outcome": "In r²SCAN+rVV10 the opening holds the atom 4.5 eV more tightly than the perfect sheet does, so getting away costs more than passing.", "energies": {"barrier_from_above_eV": {"r²SCAN+rVV10": 0.57, "HSE06+rVV10": 0.56, "rev-vdW-DF2": 0.6, "RPBE": 0.73}, "binding_energy_eV": {"r²SCAN+rVV10": 6.16, "HSE06+rVV10": 5.67, "rev-vdW-DF2": 6.17, "RPBE": 5.09}, "top_over_the_free_atom_eV": {"r²SCAN+rVV10": -5.59, "HSE06+rVV10": -5.11, "rev-vdW-DF2": -5.57, "RPBE": -4.36}, "deepest_minimum_over_the_solid_metal_eV": {"r²SCAN+rVV10": -1.72}, "top_over_the_solid_metal_eV": {"r²SCAN+rVV10": -1.15}, "deepest_minimum_over_an_adatom_on_the_perfect_sheet_eV": {"r²SCAN+rVV10": -4.54, "HSE06+rVV10": -4.39, "rev-vdW-DF2": -4.75, "RPBE": -4.31}, "top_over_an_adatom_on_the_perfect_sheet_eV": {"r²SCAN+rVV10": -3.97, "HSE06+rVV10": -3.83, "rev-vdW-DF2": -4.15, "RPBE": -3.57}}, "agreement": {"barrier_from_above": "The 4 functionals span 0.17 eV (30% of r²SCAN+rVV10's value), and agree on the sign.", "binding_energy": "The 4 functionals span 1.08 eV (18% of r²SCAN+rVV10's value), and agree on the sign.", "top_over_the_free_atom": "The 4 functionals span 1.23 eV (22% of r²SCAN+rVV10's value), and agree on the sign."}, "rates": {"about": "log₁₀ of the passages a second of an atom at the upper landing, by Arrhenius's law with an assumed, and not calculated, attempt frequency of 10¹³ per second. It leaves out getting away on the far side, and the atom's leaving by easier ways.", "at_100_C": {"r²SCAN+rVV10": 5.3, "HSE06+rVV10": 5.4, "rev-vdW-DF2": 4.9, "RPBE": 3.1, "spread_in_decades": 2.3}, "at_400_C": {"r²SCAN+rVV10": 8.7, "HSE06+rVV10": 8.8, "rev-vdW-DF2": 8.5, "RPBE": 7.5, "spread_in_decades": 1.3}}, "landing_from_above": {"height_A": 0.8, "nearest_neighbours_A": {"N": [1.93, 1.99, 2.0]}, "guest_hirshfeld_moment_muB": 0.5, "guest_bader_charge_e": 0.82, "largest_move_of_a_sheet_atom_A": 0.16, "cell_moment_muB": {"r²SCAN+rVV10": 1.0, "HSE06+rVV10": 1.0, "rev-vdW-DF2": 1.0, "RPBE": 1.0}, "highest_filled_and_lowest_empty_level_from_the_upper_vacuum_eV": {"r²SCAN+rVV10": [-5.1, -4.62], "HSE06+rVV10": [-5.9, -4.24]}}, "top_of_the_path": {"height_A": -0.0, "nearest_neighbours_A": {"N": [1.9, 1.9, 1.93]}, "guest_hirshfeld_moment_muB": 0.45, "guest_bader_charge_e": 0.81, "largest_move_of_a_sheet_atom_A": 0.1, "cell_moment_muB": {"r²SCAN+rVV10": 1.0, "HSE06+rVV10": 1.0, "rev-vdW-DF2": 1.0, "RPBE": 1.0}, "highest_filled_and_lowest_empty_level_from_the_upper_vacuum_eV": {"r²SCAN+rVV10": [-5.71, -4.56], "HSE06+rVV10": [-6.47, -4.23]}, "energy_of_bending_the_sheet_alone_eV": 0.36}, "path": {"about": "From above to below, in r²SCAN+rVV10. Energies count from the landing from above, and the images' include the smearing's entropy.", "steps": [{"minimum_eV": 0.0, "height_A": 0.8, "nearest_neighbours_A": {"N": [1.93, 1.99, 2.0]}}, {"hop": "climbed", "top_eV": 0.57, "images_height_A": [0.8, 0.75, -0.0, -0.62, -0.8], "images_eV": [0.0, 0.01, 0.57, 0.07, 0.0], "images_cell_moment_muB": [1.0, 1.0, 1.0, 1.0, 1.0]}, {"minimum_eV": 0.0, "height_A": -0.8, "nearest_neighbours_A": {"N": [1.93, 1.99, 2.0]}}], "crosses_this_far_from_the_axis_A": 0.1}, "structures": {"about": "Cartesian positions in Å, from r²SCAN+rVV10, of the guest and of 24 of the sheet's atoms about its way.", "cell": [[15.896, 0.0, 0.0], [-7.948, 13.767, 0.0], [0.0, 0.0, 14.0]], "empty": ["N 1.64 -0.95 0.00", "B -1.37 2.37 0.00", "N -0.01 1.89 0.00", "N -1.35 3.90 0.00", "B 1.37 -2.38 0.00", "N 2.70 -3.12 0.00", "B 2.74 0.00 0.00", "N 4.05 -0.78 0.00", "B 1.37 2.37 0.00", "N 2.67 1.54 0.00", "B 0.00 4.64 0.00", "N 1.35 3.89 0.00", "B 4.01 -2.32 0.00", "B 3.99 2.30 0.00", "N -4.04 -0.78 0.00", "B -4.01 -2.32 0.00", "N -2.70 -3.11 0.00", "B -2.73 0.00 0.00", "N -1.63 -0.94 0.00", "B -3.99 2.31 0.00", "N -2.67 1.54 0.00", "B 0.00 -4.61 0.00", "B -1.36 -2.37 0.00", "N 0.00 -3.09 0.00"], "landing_from_above": ["Pd 0.00 0.00 0.85", "N 1.62 -0.89 0.10", "B -1.37 2.37 0.03", "N 0.00 1.78 0.11", "N -1.35 3.88 -0.01", "B 1.41 -2.35 0.03", "N 2.71 -3.11 -0.01", "B 2.78 -0.03 0.03", "N 4.08 -0.78 -0.01", "B 1.37 2.36 0.03", "N 2.68 1.54 0.03", "B 0.00 4.62 -0.01", "N 1.35 3.88 -0.01", "B 4.03 -2.32 -0.01", "B 4.00 2.30 0.01", "N -4.07 -0.78 -0.01", "B -4.03 -2.32 -0.01", "N -2.71 -3.11 -0.01", "B -2.78 -0.02 0.03", "N -1.62 -0.89 0.10", "B -4.00 2.31 0.00", "N -2.69 1.54 0.03", "B 0.00 -4.58 0.01", "B -1.41 -2.34 0.03", "N 0.00 -3.06 0.03"], "top_of_the_path": ["Pd 0.00 -0.12 0.00", "N 1.72 -0.92 0.00", "B -1.37 2.38 0.00", "N 0.00 1.81 0.00", "N -1.35 3.89 0.00", "B 1.45 -2.36 0.00", "N 2.74 -3.13 0.00", "B 2.84 -0.02 0.00", "N 4.12 -0.78 0.00", "B 1.37 2.38 0.00", "N 2.70 1.54 0.00", "B 0.00 4.62 0.00", "N 1.35 3.89 0.00", "B 4.06 -2.32 0.00", "B 4.00 2.31 0.00", "N -4.12 -0.78 0.00", "B -4.06 -2.32 0.00", "N -2.74 -3.13 0.00", "B -2.84 -0.02 0.00", "N -1.72 -0.92 0.00", "B -4.00 2.31 0.00", "N -2.70 1.54 0.00", "B 0.00 -4.58 0.00", "B -1.45 -2.36 0.00", "N 0.00 -3.04 0.00"]}, "run_times": ["relaxation with r²SCAN+rVV10 in our DFT code (2 atoms): 4 s on 8 vCPUs (AMD EPYC).", "starting structures, relaxed by the learned potential PET-MAD-S 1.6 (71 atoms): 71 s on 4 vCPUs (AMD EPYC).", "r²SCAN+rVV10 relaxations in our DFT code, with searches for lower electronic states, 17 runs (71 to 72 atoms): 73 to 250 s each on 16 vCPUs (AMD EPYC, Intel Xeon).", "a search for resting places and paths, by the learned potential PET-MAD-S 1.6 (72 atoms): 264 s on 8 vCPUs (AMD EPYC).", "r²SCAN+rVV10 climbing elastic band in our DFT code, with a search for lower electronic states at its top, 2 runs (72 atoms): 616 to 791 s each on 16 vCPUs (AMD EPYC, Intel Xeon).", "single points in our DFT code, with searches for lower electronic states, by r²SCAN+rVV10, rev-vdW-DF2, RPBE, 4 runs (1 to 72 atoms): 156 to 336 s each on 16 vCPUs (AMD EPYC, Intel Xeon).", "HSE06+rVV10 single point in our DFT code, started from r²SCAN+rVV10's, with searches for lower electronic states, 2 runs (72 atoms): 20 to 30 s each on one H100.", "single points in our DFT code, with searches for lower electronic states, by r²SCAN+rVV10 (71 atoms): 89 s on 16 vCPUs (Intel Xeon).", "HSE06+rVV10 single point in our DFT code, started from r²SCAN+rVV10's, with searches for lower electronic states, 2 runs (1 to 71 atoms): 22 to 25 s each on one H200.", "r²SCAN+rVV10 relaxation of the solid metal in our DFT code (1 atoms): 19 s on 8 vCPUs (AMD EPYC)."]}